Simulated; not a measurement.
{"film": "amorphous In–Zn oxide (In:Zn = 1:5)", "defect": "one H in an oxygen vacancy", "method": "Plane-wave PAW DFT in VASP 6.6.1, with the potentials In_d, Ga_d_GW, Zn, O and H, at 450 eV, in a periodic amorphous cell of about 72 metal atoms, made self-consistent at the one k-point (¼, ¼, ¼). Each run begins with a rough one in PBEsol, which in a charged cell gives a BRMIX warning, as it starts from neutral atoms. Every run is a single point at a structure that r²SCAN relaxed in our DFT code, in a cell that a learned potential had quenched. A defect's structure is a minimum from a search about one site. It needn't be the lowest there, nor its charge the stable one. The cell has one defect for about 100 O, and a uniform background cancels any charge. Its O are matched to the perfect film's by the least movement, which also names any vacant site, and a distance from the defect is from the nearest of that site and its H. r²SCAN and LAK are meta-GGAs, and HSE06 is a screened hybrid. A hyperfine coupling, as ESR or ENDOR sees it, is between the cell's one unpaired electron and a nucleus, with the atoms at rest, scalar relativity and no spin–orbit coupling. It has an isotropic (Fermi contact) part and a dipolar one, and its principal values include both. The core's polarisation is included for O, and left out for the metals. The nuclear g-factors are 5.586 for ¹H, −0.758 for ¹⁷O, 1.231 for ¹¹⁵In, 1.344 for ⁶⁹Ga and 0.350 for ⁶⁷Zn, from PySCF's table. An atom's spin is that within its own sphere, so the atoms' spins add up to less than one, and H's small sphere holds only about 37% of a neutral H atom's. The spread is the share of the atoms over which the spin lies, by the participation ratio of their spins' sizes. The pattern's standard deviation is that in field of all the ESR lines together, resolved splittings included, from the couplings of all the cell's In, Ga and H, taken as those isotopes, over all directions, at a g of 2 and in a much greater field. It isn't one line's width, and where one nucleus gives most of it, ESR may see separate lines. In, Ga and Zn count as bonded to O within 2.65, 2.35 and 2.5 Å, and to H within 2.45, 2.2 and 2.25, and H to O within 1.3.", "film's_making": "The film is modelled by 6 cubic, periodic and stoichiometric cells of 150 atoms, with no surface and no hydrogen of their own. A learned potential cooled each from a melt, at 30 K/ps from 1,900 to 700 K, at no pressure. Most compositions were cooled more slowly, but those like this one then tend to crystallise. 2 more of this film's cells were dropped for beginning to crystallise. r²SCAN relaxed the cells to zero pressure, though a cube keeps a shear stress of about 1 GPa, and aged them: it put a vacancy (neutral, and +2) or a proton at each O, or a hydride beside each metal atom, relaxed, undid that and relaxed again, and kept any form that was over 0.04 eV lower with no O–O or metal–metal bond. A wider search can still find lower ones. A sputtered or ALD film isn't made so, and its structure may differ.", "known_errors": "Such a form is almost never the stable one, and many sites have none. Of about 2,100, 99% lay over the mean of the two neighbouring charges in HSE06, and a neutral H atom by 1.7 to 3.2 eV. In eight small radicals in r²SCAN, each element's largest principal values were on average within 3% of those of PySCF with all electrons. In another, whose spin lies in a p orbital of O, r²SCAN's isotropic part there was 50% too large, and HSE06's 4%. At a Zn with spin in its d shell, the core's term that is left out can exceed the isotropic coupling. In six defects' cells in r²SCAN, four k-points moved the largest isotropic coupling by at most 3%, though in three the gap closed, so a larger cell, which wasn't tried, might not hold the electron so. LAK's and HSE06's values are at r²SCAN's structure, and would differ at their own. No second code has repeated a film.", "lab_check": "Against the largest principal values at ten nuclei, of interstitial Zn in ZnSe, H in CaF₂, muonium in MgO and the radicals ZnH, GaO and InO, HSE06's median miss was 5%, with eight within 30%, which passes our bars of 15% and three quarters. r²SCAN's was 5%, and LAK's 6%. But the only Ga and In among them, in GaO and InO, were 46 and 68% too small in HSE06, 30 and 44% in r²SCAN, and 10 and 12% in LAK. We found no measured coupling of a vacancy, or in a film.", "series": "Hyperfine couplings: single H atoms in oxygen vacancies in amorphous In–Zn oxide (In:Zn = 1:5)", "cell": {"name": "cell 6, site 72", "atoms_with_no_defect": "In12 Zn60 O78", "side_Å": 12.22, "film's_density_g/cm³": 5.92}, "charge": "0", "hydrogen_is": "H on metal", "metals_about_the_vacant_site_in_the_perfect_film": "In2Zn", "atoms_within_4_Å_of_the_defect_or_described_below,_by_their_numbers_in_this_cell,_xyz_in_Å": "the vacant site: -0.58 -0.92 0.29; H 149: 0.00 0.00 0.00; Zn 30: 0.49 1.25 1.26; In 5: 0.64 0.41 -1.85; In 2: 1.16 -1.96 1.33; Zn 21: -2.58 -0.01 1.53; O 137: 1.91 -0.01 1.76; O 109: -0.60 2.06 -1.67; In 8: -1.56 -2.06 -1.99; O 91: -1.91 1.69 1.20; Zn 62: -0.99 -3.71 0.86; O 144: -2.53 -0.29 -1.81; O 140: 2.60 0.74 -1.23; O 85: 0.44 -1.64 -2.44; O 127: -2.34 -3.27 -0.55; O 90: 1.38 2.83 0.43; Zn 31: -2.29 2.19 -0.65; O 78: 2.62 -1.93 -0.23; O 113: -2.33 -3.06 2.08; O 94: -2.15 -0.56 3.35; Zn 70: 3.45 -0.22 0.28; Zn 25: -3.75 -2.46 0.64; Zn 15: -1.20 -2.29 3.50; O 108: 0.73 -2.26 3.39; O 93: 0.21 1.99 3.10; O 123: -4.25 -0.59 0.83; Zn 12: 0.12 3.71 -0.75; Zn 28: 2.24 -2.53 -2.06; Zn 13: 2.72 2.70 -1.12; In 10: 1.85 -1.27 4.84", "about_this_form": ["This form is a minimum in r²SCAN, but not in HSE06. Relaxing it in HSE06 in our DFT code led to another structure, with a move of 0.5 Å. All values here, HSE06's included, are at r²SCAN's structure.", "A wider search in r²SCAN has since found a lower form at this site and charge."], "electrons": "one more than O²⁻, OH⁻, H⁻ and H₂ need", "spin's_spread": {"r²SCAN": 0.057, "LAK": 0.054, "HSE06": 0.048}, "atom_with_the_most_spin_in_its_sphere": {"r²SCAN": "In 2", "LAK": "In 2", "HSE06": "In 2"}, "nuclei,_which_are_any_H_and_the_atoms_with_the_most_spin_or_contact_density": [{"nucleus": "¹H of atom 149", "neighbours_(and_how_many_O_each_metal_has)": "Zn at 1.84 Å (4 O), In at 2.00 Å (4 O); nearest O at 2.60 and 2.72 Å", "spin_in_s,_p_and_d": {"r²SCAN": "0.018 0.000 0.000", "LAK": "0.017 0.000 0.000", "HSE06": "0.016 0.001 0.000"}, "isotropic_coupling_MHz": {"r²SCAN": 70.7, "LAK": 66.8, "HSE06": 60.3}, "principal_values_MHz": {"r²SCAN": [67.9, 68.9, 75.4], "LAK": [64.0, 65.0, 71.5], "HSE06": [57.2, 58.1, 65.7]}}, {"nucleus": "¹¹⁵In of atom 2", "neighbours": "O at 2.13, 2.13, 2.14 and 2.24 Å; nearest metal Zn at 2.81 Å", "from_the_defect_Å": 2.28, "in_the_perfect_film": "O at 2.09, 2.12, 2.16, 2.24, 2.35 and 2.44 Å; nearest metal Zn at 3.07 Å", "moved_from_there_Å": 0.29, "spin_in_s,_p_and_d": {"r²SCAN": "0.078 0.089 0.009", "LAK": "0.085 0.100 0.006", "HSE06": "0.095 0.091 0.010"}, "isotropic_coupling_MHz": {"r²SCAN": 2365, "LAK": 2420, "HSE06": 2593}, "principal_values_MHz": {"r²SCAN": [2271, 2273, 2550], "LAK": [2319, 2322, 2618], "HSE06": [2491, 2493, 2794]}}, {"nucleus": "⁶⁷Zn of atom 62", "neighbours": "O at 1.87, 1.92 and 2.00 Å; nearest metal In at 2.81 Å", "from_the_defect_Å": 2.88, "in_the_perfect_film": "O at 1.91, 1.93, 1.96 and 2.09 Å; nearest metal Zn at 2.76 Å", "moved_from_there_Å": 0.44, "spin_in_s,_p_and_d": {"r²SCAN": "0.031 0.052 0.017", "LAK": "0.032 0.055 0.015", "HSE06": "0.033 0.053 0.014"}, "isotropic_coupling_MHz": {"r²SCAN": 135, "LAK": 136, "HSE06": 139}, "principal_values_MHz": {"r²SCAN": [121, 127, 156], "LAK": [121, 127, 158], "HSE06": [126, 131, 160]}}, {"nucleus": "¹⁷O of atom 108", "neighbours_(and_how_many_O_each_metal_has)": "Zn at 1.93 Å (4 O), In at 2.09 Å (5 O), In at 2.13 Å (4 O), Zn at 2.35 Å (5 O)", "from_the_defect_Å": 3.63, "in_the_perfect_film": "Zn at 1.98 Å (4 O), In at 2.12 Å (5 O), Zn at 2.12 Å (5 O), In at 2.16 Å (6 O)", "moved_from_there_Å": 0.22, "spin_in_s,_p_and_d": {"r²SCAN": "0.005 0.050 0.000", "LAK": "0.005 0.051 0.000", "HSE06": "0.005 0.051 0.000"}, "isotropic_coupling_MHz": {"r²SCAN": -41.0, "LAK": -42.9, "HSE06": -43.4}, "principal_values_MHz": {"r²SCAN": [-31.2, -31.4, -60.3], "LAK": [-33.6, -33.8, -61.3], "HSE06": [-33.1, -33.3, -63.8]}}, {"nucleus": "¹⁷O of atom 113", "neighbours_(and_how_many_O_each_metal_has)": "Zn at 1.92 Å (3 O), Zn at 1.95 Å (4 O), Zn at 1.97 Å (4 O), Zn at 2.11 Å (4 O)", "from_the_defect_Å": 3.3, "in_the_perfect_film": "Zn at 1.93 Å (4 O), Zn at 1.94 Å (4 O), Zn at 1.95 Å (4 O), Zn at 2.10 Å (4 O)", "moved_from_there_Å": 0.3, "spin_in_s,_p_and_d": {"r²SCAN": "0.003 0.049 0.000", "LAK": "0.003 0.049 0.000", "HSE06": "0.003 0.045 0.000"}, "isotropic_coupling_MHz": {"r²SCAN": -27.6, "LAK": -29.8, "HSE06": -27.2}, "principal_values_MHz": {"r²SCAN": [-18.0, -18.1, -46.8], "LAK": [-20.5, -20.9, -48.0], "HSE06": [-18.0, -18.3, -45.3]}}, {"nucleus": "¹¹⁵In of atom 5", "neighbours": "O at 2.07, 2.07, 2.15 and 2.19 Å; H at 2.00 Å; nearest metal Zn at 3.03 Å", "from_the_defect_Å": 2.0, "in_the_perfect_film": "O at 2.03, 2.05, 2.05 and 2.10 Å; nearest metal Zn at 2.95 Å", "moved_from_there_Å": 0.37, "spin_in_s,_p_and_d": {"r²SCAN": "0.001 0.004 0.002", "LAK": "0.001 0.004 0.002", "HSE06": "0.002 0.004 0.002"}, "isotropic_coupling_MHz": {"r²SCAN": 39.8, "LAK": 43.0, "HSE06": 41.0}, "principal_values_MHz": {"r²SCAN": [33.7, 34.3, 51.4], "LAK": [36.9, 37.4, 54.9], "HSE06": [35.1, 35.5, 52.6]}}, {"nucleus": "¹¹⁵In of atom 10", "neighbours": "O at 2.08, 2.09, 2.13, 2.14 and 2.18 Å; nearest metal Zn at 2.85 Å", "from_the_defect_Å": 5.18, "in_the_perfect_film": "O at 2.08, 2.12, 2.13, 2.15 and 2.18 Å; nearest metal Zn at 2.85 Å", "moved_from_there_Å": 0.09, "spin_in_s,_p_and_d": {"r²SCAN": "0.003 0.003 0.001", "LAK": "0.003 0.003 0.001", "HSE06": "0.003 0.003 0.001"}, "isotropic_coupling_MHz": {"r²SCAN": 79.5, "LAK": 71.7, "HSE06": 74.8}, "principal_values_MHz": {"r²SCAN": [75.1, 75.7, 87.8], "LAK": [67.2, 67.7, 80.2], "HSE06": [70.4, 70.8, 83.4]}}], "ESR_pattern's_standard_deviation_mT": {"whole": {"r²SCAN": 243.2, "LAK": 248.9, "HSE06": 266.6}, "without_the_nucleus_that_adds_most": {"r²SCAN": 9.9, "LAK": 9.5, "HSE06": 9.4}}, "run_times": ["r²SCAN single point with spin, and hyperfine couplings, in VASP (150 atoms): 1,504 s on 16 vCPUs (Intel Xeon).", "LAK single point with spin, and hyperfine couplings, in VASP (150 atoms): 1,264 s on 16 vCPUs (Intel Xeon).", "HSE06 single point with spin, and hyperfine couplings, in VASP (150 atoms): 2,617 s on 32 vCPUs (Intel Xeon)."]}